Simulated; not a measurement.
{"material": "amorphous B₇₄N₂₆ at 2.911 g/cm³", "family": "covalent amorphous films", "design": {"base": "B", "second": "N", "second_percent": 26, "third": null, "third_percent": 0, "fourth": null, "fourth_percent": 0, "packing": 97}, "nominal_atomic_percent": {"B": 74.0, "N": 26.0}, "method": "One cell of this glass, which learned potentials quenched from the melt and DFT then relaxed. One cell's values scatter about the glass's. Springs hindered gas molecules from forming while it was hot, and where there is Si they also hinder any O from bonding to C or H. The density is an input. So fast a quench leaves far more dangling bonds than a real film has, and the composition may really crystallise or unmix. VASP then calculated the cells in r²SCAN+rVV10 at one k-point, without spin. A cell counts as relaxed if no force is over 0.15 eV/Å. A learned potential proposes how the ions follow a strain or a field, and directions in which it slides are pinned. That can leave one cell's modulus a fifth too high. The moduli are Voigt's averages, an upper bound. Neighbours are counted within 0.4 Å of the sum of their covalent radii but not across four-membered rings, and their means are over the atoms other than hydrogen. The mean bond length averages each kind of bond's median, and leaves out bonds to hydrogen. The formation energy is from the elements' crystals and molecules, whose runs had their own cutoff and k-meshes, with no correction. The electrons' responses are plain r²SCAN's. The spectrum is of independent electrons on a finer mesh, with the empty bands raised by HSE06's shift. The index is at 633 nm, from ε∞ in a finite field, with that spectrum's dispersion. A defect's absorption can pull a cell's index below √ε∞.", "check_against_measurements": {"summary": "Against measurements on deposited films, at their measured densities, this method's mean error, and its root-mean-square error in a change, were: Young's modulus 15% high and 31% (9 cases, and 4 with no value); index 31% high and 76% (10 cases, and 7 with no value); dielectric constant κ 4% low and 23% (13 cases, and 1 with no value). Over amorphous materials of all sorts, they were 1% high and 2% for 50 bond lengths, and 1% high and 13% for 53 coordination numbers. The index did no better than predicting no change. No formation energy or thermal conductivity was compared.", "properties": {"Young's modulus": {"bar": "missed, with an error in a change of 31%, against a bar of 22% and 143% for predicting no change", "least_change_taken_as_resolved": "37%"}, "dielectric constant κ": {"bar": "missed, with an error in a change of 23%, against a bar of 15% and 40% for predicting no change", "least_change_taken_as_resolved": "27%"}, "mean bond length": {"bar": "missed, with an error in a change of 2.7% among films, against a bar of 2% and 22% for predicting no change", "least_change_taken_as_resolved": "4%"}, "mean coordination number": {"bar": "missed, with an error in a change of 13% (15% among films), against a bar of 10% and 69% for predicting no change", "least_change_taken_as_resolved": "17%"}}, "failed": {"refractive index": "an error in a change of 76%, against a bar of 3.5% and 18% for predicting no change"}}, "atoms_in_the_cell": {"B": 74, "N": 26}, "density_g_per_cm3": 2.911, "mean_coordination": 4.7, "mean_bond_length_angstrom": 1.675, "formation_energy_ev_per_atom": -0.267, "pressure_gpa": 6.167, "hse06_gap_between_levels_at_gamma_ev": 0.447, "failures": ["It gave no elastic constants. The learned potential, which proposes the ions' moves, kept sliding into other minima.", "It gave no response to a field. Its ε∞ was very uneven or far too large, as a level in the gap can make it, and is left out."], "structure_from_the_learned_potential": {"cubic_cell_side_angstrom": 8.724, "positions_angstrom": {"B": [[4.97, 6.355, 1.653], [0.592, 4.733, 6.473], [0.708, 7.603, 5.723], [7.999, 0.491, 4.899], [0.424, 7.526, 7.579], [3.997, 8.175, 3.106], [1.617, 3.769, 2.734], [2.364, 0.289, 0.432], [7.532, 5.641, 0.215], [6.762, 5.521, 1.642], [1.265, 5.089, 0.641], [3.572, 2.497, 6.741], [4.377, 0.577, 1.731], [4.297, 5.892, 7.961], [0.453, 7.336, 1.971], [4.507, 1.834, 4.485], [0.119, 0.321, 6.518], [5.172, 4.485, 7.284], [0.882, 2.133, 6.84], [0.844, 8.202, 0.42], [4.135, 3.893, 3.203], [4.215, 0.194, 4.628], [0.312, 1.189, 3.185], [5.859, 1.622, 6.224], [5.031, 7.408, 7.539], [7.242, 1.131, 1.61], [2.991, 1.657, 1.225], [7.677, 6.616, 7.602], [2.918, 5.971, 3.454], [6.928, 4.078, 0.528], [6.439, 7.448, 6.645], [1.98, 7.281, 2.949], [5.677, 1.846, 2.285], [4.206, 0.109, 7.448], [6.408, 7.101, 1.203], [6.659, 1.57, 3.907], [8.48, 8.27, 3.365], [8.494, 3.267, 4.569], [7.558, 5.723, 4.197], [0.16, 6.067, 5.263], [2.091, 2.14, 2.479], [6.884, 8.599, 0.549], [4.671, 7.582, 5.744], [5.277, 0.538, 3.367], [6.787, 8.364, 3.881], [7.395, 3.362, 6.759], [2.026, 0.501, 6.423], [2.143, 2.463, 4.589], [7.35, 8.187, 2.144], [7.239, 5.883, 6.025], [5.691, 2.162, 8.201], [6.326, 7.041, 4.9], [0.288, 5.651, 7.976], [1.013, 1.401, 0.627], [2.763, 5.535, 1.335], [5.759, 1.118, 0.73], [2.134, 7.391, 8.058], [5.209, 8.156, 0.467], [2.076, 7.349, 1.255], [7.667, 8.324, 7.804], [6.127, 3.929, 4.885], [3.78, 4.32, 5.198], [2.139, 3.415, 8.453], [1.439, 4.934, 5.038], [2.501, 8.619, 4.018], [5.15, 6.174, 4.181], [6.627, 4.019, 2.404], [8.176, 3.299, 1.415], [1.83, 4.949, 7.639], [4.496, 3.809, 0.819], [7.198, 0.658, 6.58], [8.483, 5.707, 2.009], [3.078, 6.709, 5.893], [0.23, 6.562, 3.541]], "N": [[6.877, 2.108, 7.24], [1.777, 1.284, 3.657], [4.618, 1.514, 7.139], [4.352, 6.698, 3.05], [1.187, 3.673, 4.237], [2.733, 0.027, 7.695], [8.124, 1.859, 4.162], [4.066, 3.791, 6.513], [2.108, 8.029, 5.435], [1.091, 2.398, 8.263], [0.516, 4.346, 1.778], [4.956, 4.718, 4.338], [4.151, 5.435, 0.758], [8.596, 1.833, 1.661], [6.505, 4.499, 6.325], [2.802, 6.165, 7.404], [3.53, 2.942, 4.236], [2.873, 4.699, 2.644], [2.794, 5.52, 4.943], [5.184, 3.341, 2.237], [5.832, 2.383, 4.919], [5.611, 3.643, 8.549], [8.7, 3.326, 6.191], [3.284, 2.966, 0.459], [2.282, 1.991, 6.083], [7.313, 4.207, 3.967]]}}, "structure_relaxed_by_dft": {"cubic_cell_side_angstrom": 8.724, "positions_angstrom": {"B": [[4.992, 6.345, 1.682], [0.657, 4.671, 6.503], [0.693, 7.643, 5.678], [7.99, 0.486, 4.954], [0.465, 7.461, 7.501], [3.954, 8.152, 3.109], [1.626, 3.754, 2.728], [2.342, 0.361, 0.333], [7.571, 5.653, 0.265], [6.764, 5.51, 1.636], [1.119, 5.318, 0.69], [3.588, 2.508, 6.749], [4.404, 0.532, 1.677], [4.34, 5.924, 7.932], [0.392, 7.321, 2.043], [4.472, 1.842, 4.485], [0.135, 0.351, 6.504], [5.156, 4.519, 7.281], [0.884, 2.141, 6.836], [0.809, 8.197, 0.334], [4.124, 3.915, 3.213], [4.198, 0.203, 4.603], [0.327, 1.142, 3.262], [5.876, 1.638, 6.249], [5.059, 7.454, 7.548], [7.26, 1.124, 1.659], [3.015, 1.629, 1.213], [7.669, 6.624, 7.596], [2.903, 5.976, 3.432], [6.937, 4.066, 0.573], [6.468, 7.437, 6.665], [2.013, 7.305, 2.897], [5.65, 1.848, 2.285], [4.206, 0.115, 7.373], [6.43, 7.107, 1.193], [6.636, 1.544, 3.892], [8.496, 8.251, 3.41], [8.483, 3.258, 4.567], [7.535, 5.727, 4.246], [0.135, 6.062, 5.311], [2.16, 2.141, 2.492], [6.961, 8.587, 0.576], [4.622, 7.61, 5.76], [5.27, 0.502, 3.329], [6.781, 8.328, 3.882], [7.406, 3.396, 6.784], [2.009, 0.517, 6.386], [2.134, 2.475, 4.599], [7.398, 8.133, 2.165], [7.198, 5.911, 6.015], [5.698, 2.161, 8.218], [6.309, 7.042, 4.933], [0.256, 5.615, 7.9], [0.998, 1.419, 0.646], [2.805, 5.465, 1.322], [5.802, 1.095, 0.738], [2.137, 7.389, 7.989], [5.237, 8.133, 0.437], [1.864, 7.116, 1.21], [7.767, 8.314, 7.86], [6.099, 3.917, 4.909], [3.756, 4.327, 5.198], [2.17, 3.411, 8.429], [1.407, 4.971, 4.996], [2.508, 8.653, 4.002], [5.122, 6.189, 4.229], [6.528, 4.084, 2.458], [8.307, 3.281, 1.27], [1.889, 4.954, 7.692], [4.511, 3.796, 0.812], [7.267, 0.73, 6.686], [8.459, 5.678, 2.049], [3.083, 6.73, 5.845], [0.235, 6.498, 3.61]], "N": [[6.904, 2.132, 7.258], [1.773, 1.287, 3.67], [4.632, 1.524, 7.139], [4.354, 6.675, 3.055], [1.168, 3.683, 4.214], [2.731, 0.038, 7.649], [8.107, 1.85, 4.174], [4.051, 3.799, 6.509], [2.109, 8.034, 5.403], [1.062, 2.428, 8.289], [0.548, 4.34, 1.774], [4.937, 4.725, 4.351], [4.163, 5.47, 0.748], [8.617, 1.815, 1.665], [6.497, 4.503, 6.33], [2.824, 6.172, 7.406], [3.517, 2.947, 4.228], [2.874, 4.696, 2.618], [2.772, 5.533, 4.916], [5.162, 3.361, 2.244], [5.819, 2.361, 4.941], [5.618, 3.644, 8.548], [8.702, 3.307, 6.183], [3.302, 2.959, 0.429], [2.278, 2.006, 6.099], [7.273, 4.193, 3.959]]}}, "run_times": ["melt and quenches on learned NEPs in LAMMPS, and an anneal on PET-MAD-S 1.6, 6 runs (100 atoms): 3,503 to 7,493 s each on 4 vCPUs (AMD EPYC, Intel Xeon).", "r²SCAN+rVV10 relaxation in VASP, 6 runs (100 atoms): 472 to 988 s each on 16 vCPUs (AMD EPYC, Intel Xeon).", "r²SCAN response to a field in VASP, 3 runs (100 atoms): 328 to 800 s each on 16 vCPUs (AMD EPYC, Intel Xeon).", "r²SCAN+rVV10 force constants in VASP, 2 runs (100 atoms): 364 to 582 s each on 16 vCPUs (AMD EPYC).", "r²SCAN+rVV10 elastic constants in VASP, 5 runs (100 atoms): 613 to 1,477 s each on 16 vCPUs (AMD EPYC, Intel Xeon).", "HSE06 levels in VASP, 4 runs (100 atoms): 60 to 73 s each on 16 vCPUs (AMD EPYC).", "r²SCAN optical spectrum in VASP, 4 runs (100 atoms): 165 to 293 s each on 16 vCPUs (AMD EPYC, Intel Xeon).", "r²SCAN+rVV10 elastic constants in VASP, with no result: 358 s on 16 vCPUs (Intel Xeon).", "r²SCAN+rVV10 force constants in VASP, with no result: 472 s on 16 vCPUs (AMD EPYC).", "r²SCAN response to a field in VASP, with no result: 1,891 s on 16 vCPUs (AMD EPYC)."]}